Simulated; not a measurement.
{"formula": "KLiPuO3", "space_group": "P2_1/m", "property": "effective masses", "method": {"name": "r²SCAN without spin–orbit coupling or phonons, as the bare bands' conductivity masses, averaged over each edge's carriers at 300 K", "program": "The DFT code and BoltzTraP2 26.3.1", "known_error": "We have no test on magnets or on bands as narrow as its electrons', whose masses depend strongly on the functional, and whose real carriers often hop as small polarons."}, "notes": ["A carrier's mass is the harmonic mean over directions.", "The distance to the next band is the least at one k-point, among the states within 0.1 eV of the edge.", "A density-of-states mass is that of one band with both spins which would hold as many carriers.", "The moments are held in their order, which a real crystal may have lost at 300 K. Another order, even of nearly the same energy, can halve or double a heavy mass.", "Values are capped at 50 mₑ. A heavier mass is only rough, and the interpolation's noise can make it far too light.", "In reality an actinide's 5f bands are much changed by spin–orbit coupling and by correlation, which are left out, so the figures for any edge that is made of them are only a rough guide.", "Coordinates of k are in the reciprocal axes of the conventional cell.", "The remaining notes are on the crystal's structure and ground state.", "A partly filled 5f shell has several states in r²SCAN, and a calculation can end in one that is up to 0.1 eV per atom above the lowest, with another gap and another ranking of the magnetic orders.", "r²SCAN puts the filled 5f levels of plutonium too high and the empty ones too low, so the real gap may be much wider than r²SCAN's, as it was by 1.5 to 2 eV in our tests of three dioxides.", "With spin–orbit coupling a gap in r²SCAN is usually too narrow, so it needn't be nearer the real one than the gap without.", "r²SCAN can choose the wrong magnetic order, or give one to a crystal that really has none."], "caution": "Some of these results are doubtful; see the notes after them.", "values": {"electron_mass_mₑ": 14, "electron_masses_by_direction_mₑ": {"along b": 5.5, "at 15° from the normal to the ab plane": "over 50", "at 15° from a": "over 50"}, "electron_density_of_states_mass_mₑ": 12, "effective_density_of_conduction_states_at_300_K_per_cm3": 1.1e+21, "conduction_bottom_at": "near k = (0.48, 0.23, −0.49)", "distance_to_the_next_conduction_band_of_its_spin_eV": 0.0, "distance_to_the_conduction_bottom_of_the_other_spin_eV": 1.19, "hole_mass_mₑ": 2.3, "hole_masses_by_direction_mₑ": {"along b": 0.78, "at 2° from [101]": 32, "along [10−1]": "over 50"}, "hole_density_of_states_mass_mₑ": 4.2, "effective_density_of_valence_states_at_300_K_per_cm3": 2.2e+20, "valence_top_at": "zone-boundary point k = (0, 0, 0.5)", "distance_to_the_next_valence_band_of_its_spin_eV": 0.22, "distance_to_the_valence_top_of_the_other_spin_eV": 2.19}, "structure": {"cell": {"a": 7.444, "b": 3.537, "c": 7.53, "beta": 105.26}, "sites": [["K", "2e", 0.2517, 0.25, 0.2971], ["Li", "2e", 0.9067, 0.25, 0.4282], ["Pu", "2e", 0.3377, 0.25, 0.823], ["O", "2e", 0.0515, 0.25, 0.6748], ["O", "2e", 0.6399, 0.25, 0.3502], ["O", "2e", 0.6459, 0.25, 0.9698]], "relaxed_in": "r²SCAN", "starting_structure": "a calculated one from the Alexandria database"}, "ground_state": {"method": "r²SCAN", "program": "dft", "energy_above_hull_meV_per_atom": 44, "magnetic_order": "ferromagnetic", "kind_of_order_is_decided_in_this_method": false}, "notes_on_the_results": {"notes": ["Electrons, whose edge lies at a point near k = (0.48, 0.23, −0.49): 5.46 mₑ along b, 51 at 15° from the normal to the ab plane and 160 at 15° from a, with a harmonic mean of 14.3. Their density-of-states mass, that of one band with both spins which would hold as many carriers as all their valleys do, is 12.3 mₑ. At the edge's own wavevector, the next band of its spin lies 0.26 eV higher. Among the states within 0.1 eV of the edge, that vertical distance falls to zero. The other spin's edge lies about 1.19 eV higher.", "Holes, whose edge lies at the zone-boundary point k = (0, 0, 0.5): 0.78 mₑ along b, 31.5 at 2° from [101] and 740 along [10−1], with a harmonic mean of 2.28. Their density-of-states mass, that of one band with both spins which would hold as many carriers as all their valleys do, is 4.24 mₑ. At the edge's own wavevector, the next band of its spin lies 0.29 eV lower. Among the states within 0.1 eV of the edge, that vertical distance falls to about 0.22 eV. The other spin's edge lies about 2.19 eV lower.", "HSE06 puts the conduction bottom near k = (0.33, 0.25, −0.5), so the electrons' masses may differ from these.", "The gap of these bands, 0.79 eV, is well under HSE06's, 2.65, so their edges may be other states than the real ones, or have other shapes.", "The remaining notes are on the crystal's structure and ground state.", "The ground state's moments on plutonium are the spins alone, without the orbital moments that spin–orbit coupling brings. The real moments on plutonium, and their order, may be quite different, or they may vanish.", "The magnetic order is undecided, since the lowest states are too close to rank with confidence."]}, "run_times": {"this_property": ["r²SCAN single point with band energies, 6 runs (12 atoms, 240 k-points, spin-polarised): from 30 s (bands at 1 k-point) to 91 s (bands at 320 k-points) on 16 vCPUs, summing to 5.6 min.", "BoltzTraP2, band interpolation and Boltzmann transport (12 atoms, 8 bands, 601 irreducible k-points): 7 s on 4 vCPUs (AMD EPYC).", "Together these used 91 vCPU-minutes."]}}